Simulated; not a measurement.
{"formula": "ScAu3Al7", "space_group": "R-3c", "property": "orbital make-up of the electronic states", "method": {"name": "r²SCAN, with Löwdin's projections of the states", "program": "our DFT code", "known_error": "In our tests on 61 crystals, our DFT code and VASP agreed within 0.05 eV on a centre and 1 point on a share nine times in ten, but another choice of orbitals often changes a share by 10 to 60% of itself, and typically moves a centre by 0.1 eV, or by 0.3 for an early metal's d and 0.7 for a metal's p."}, "notes": ["Our DFT code projects the states on free atoms' orbitals, made orthogonal by Löwdin's method, and our own script averages over energy, so counts and shares are approximate.", "A shell's centre is the mean energy of the middle 80% of its filled states, over all its element's atoms, and its marks are the means around their 10% and 90% points. Its count includes its share of the bonds, so a formally empty shell has one too.", "Energies are from the Fermi level, and states are counted down to −12 eV, or −17 for Sc 3d and Al 3p. A shell may have gaps between its marks, so its centre is a mean and needn't be a level. Weight in a distant band can pull a mark far out, and the centre too.", "Densities of states are of both spins, and are converged to about 5%, except beside narrow peaks and in dips. Those at the Fermi level are averaged over about 0.1 eV, so beside a steep edge they take in its tail.", "The rest of the states lies in shells that aren't named, such as most elements' outer s, or in no orbital, as between the atoms. Most metals' empty p shells aren't projected on, so their neighbours' counts and shares take in part of that weight.", "The d shell of Sc is wide enough to take in part of the neighbours' states, so its weight in the filled states and at the Fermi level can be too high.", "These states are calculated without spin–orbit coupling, which would split Au 5d."], "structure": {"cell": {"a": 7.98, "c": 20.824}, "sites": [["Sc", "6b", 0, 0, 0], ["Au", "18e", 0.3273, 0, 0.25], ["Al", "6a", 0, 0, 0.25], ["Al", "36f", 0.0101, 0.2062, 0.1371]], "relaxed_in": "r²SCAN", "starting_structure": "a calculated one from the Alexandria database"}, "values": {"filled_shells": {"Sc 3d": {"electrons_per_atom": 1.9, "centre_eV": -1.74, "lower_mark_eV": -6.1, "upper_mark_eV": -0.3}, "Au 5d": {"electrons_per_atom": 9.5, "centre_eV": -6.24, "lower_mark_eV": -7.2, "upper_mark_eV": -4.8}, "Al 3p": {"electrons_per_atom": 2.3, "centre_eV": -3.95, "lower_mark_eV": -8.4, "upper_mark_eV": -0.8}}, "states_at_the_fermi_level_per_eV_per_atom": 0.19, "mean_states_per_eV_per_atom_in_ranges_from_the_fermi_level": {"−1.5 to 0 eV": 0.39, "−0.3 to 0 eV": 0.23, "0 to 0.3 eV": 0.16, "0 to 1.5 eV": 0.31}, "shares_at_the_fermi_level_percent": {"Al 3p": 53, "Sc 3d": 17, "Au 5d": 5, "the rest": 25}, "states_at_the_fermi_level_per_eV_per_atom_of_its_element": {"Sc 3d": 0.36, "Au 5d": 0.034, "Al 3p": 0.16}}, "ground_state": {"method": "r²SCAN", "program": "our DFT code", "energy_above_hull_meV_per_atom": 31, "magnetic_order": "none"}, "notes_on_the_results": {"notes": ["Within 1.5 eV of the Fermi level the density of states, per eV and atom and averaged over about 0.1 eV, is highest (0.66) at the upper end of that range. Within 1.5 eV of the Fermi level it is lowest (0.070) at +0.60 eV."]}, "run_times": {"this_property": ["Our DFT code, r²SCAN single point with density of states (22 atoms, 6×6×6 k-mesh, 10×10×10 k-mesh for the density of states): 32 s on 16 vCPUs (AMD EPYC)."]}}